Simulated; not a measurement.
{"formula": "CaCoAgP", "space_group": "P4/nmm", "property": "altermagnetism and spin splitting", "method": {"name": "r²SCAN", "program": "dft", "known_error": "Its classing of a given order agreed with a second analysis for all 137 antiferromagnets in our tests, so it is as sure as the calculated order and structure."}, "notes": ["The remaining notes are on the crystal's structure and ground state.", "r²SCAN puts the magnetic metals Cr, Fe and Co too low in energy beside many of their compounds, so one that has been made can seem unstable, most of all where that element is among its competing phases.", "r²SCAN can give a metal moments that are too large, or that the real one lacks, and can choose the wrong order."], "caution": "The crystal's structure or ground state is in some doubt; see the notes after the results.", "values": {"is_altermagnet": false, "largest_spin_moment_within_a_sphere_μB": 0.6}, "structure": {"origin_choice": 2, "cell": {"a": 3.784, "c": 10.29}, "sites": [["Ca", "2c", 0.25, 0.25, 0.2412], ["Co", "2a", 0.75, 0.25, 0], ["Ag", "2b", 0.75, 0.25, 0.5], ["P", "2c", 0.25, 0.25, 0.8884]], "relaxed_in": "r²SCAN", "starting_structure": "a calculated one from the Alexandria database"}, "ground_state": {"method": "r²SCAN", "program": "dft", "energy_above_hull_meV_per_atom": 79, "magnetic_order": "antiferromagnetic", "kind_of_order_is_decided_in_this_method": false}, "notes_on_the_results": {"notes": ["In the calculated order, spins are parallel out to 9.65 Å, and opposed in half of the Co–Co pairs at 10.29 Å and in half at 10.63 Å. The real crystal's pattern can be another.", "It isn't an altermagnet, since a translation takes one spin's atoms to the other's, which makes the two spins' bands the same at every k-point. None of the orders that were searched is one.", "The remaining notes are on the crystal's structure and ground state.", "The magnetic order is undecided, since the lowest states are too close to rank with confidence."]}}